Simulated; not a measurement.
{"formula": "La2ScPt3Ge4", "space_group": "P-4m2", "property": "electric field gradients and quadrupole couplings", "method": {"name": "r²SCAN", "program": "our DFT code", "known_error": "In our tests on 74 crystals, 83 quadrupole couplings of various elements lay typically 10% from the measured ones, and within 25% four times in five, though small ones can be far off."}, "notes": ["The gradients are for atoms at rest. Vzz is the tensor's principal value of largest size. A coupling is the size of eQVzz/h, for the isotope's tabulated quadrupole moment Q (Stone, IAEA, INDC(NDS)-0833, 2021). A site's number counts its element's sites in the structure's order. The gradients are calculated with harder PAW data than usual, which can change the gradients at elements other than Pt by about a tenth.", "Spin–orbit coupling is left out, which can move the gradients at and beside Pt. In our tests it moved some heavy elements' by next to nothing, and Bi's in Bi₂Se₃ by over half."], "caution": "Some of these results are doubtful; see the notes after them.", "values": {"sites": {"La": {"Vzz_1e21_V_per_m2": 5.91, "asymmetry": 0.42, "isotope": "139La", "quadrupole_coupling_size_MHz": 29.4, "highest_NQR_line_MHz": 6.19}, "Sc": {"Vzz_1e21_V_per_m2": 0.06, "asymmetry": 0.0, "isotope": "45Sc", "quadrupole_coupling_size_MHz": 0.346, "highest_NQR_line_MHz": 0.074}, "Ge1": {"Vzz_1e21_V_per_m2": -7.56, "asymmetry": 0.0, "isotope": "73Ge", "quadrupole_coupling_size_MHz": 35.8, "highest_NQR_line_MHz": 5.97}, "Ge2": {"Vzz_1e21_V_per_m2": -8.07, "asymmetry": 0.0, "isotope": "73Ge", "quadrupole_coupling_size_MHz": 38.3, "highest_NQR_line_MHz": 6.38}, "Ge3": {"Vzz_1e21_V_per_m2": -10.4, "asymmetry": 0.58, "isotope": "73Ge", "quadrupole_coupling_size_MHz": 49.1, "highest_NQR_line_MHz": 7.96}}}, "structure": {"cell": {"a": 4.319, "c": 10.877}, "sites": [["La", "2g", 0, 0.5, 0.2629], ["Sc", "1a", 0, 0, 0], ["Pt", "1b", 0.5, 0.5, 0], ["Pt", "2g", 0, 0.5, 0.618], ["Ge", "1c", 0.5, 0.5, 0.5], ["Ge", "1d", 0, 0, 0.5], ["Ge", "2g", 0, 0.5, 0.8505]], "relaxed_in": "r²SCAN", "starting_structure": "a calculated one from the Alexandria database"}, "ground_state": {"method": "r²SCAN", "program": "our DFT code", "energy_above_hull_meV_per_atom": 64, "magnetic_order": "none"}, "notes_on_the_results": {"notes": ["At Pt1, a coarser mesh of k-points changes the gradient by 18%.", "By Löwdin's projections, Pt1's d orbitals hold 8.98 electrons, and dxy + dx²−y² − (dxz + dyz)/2 − dz² is +0.02, with z along the axis of Vzz; Pt2's d orbitals hold 8.93 electrons, and dxy + dx²−y² − (dxz + dyz)/2 − dz² is −0.06, with z along the axis of Vzz. These counts move charge from anions to cations, so they compare only between sites with like neighbours, and to about 0.03 electron. A positive imbalance makes Vzz more positive, but uneven p orbitals, which aren't counted, often outweigh it.", "The gradient at Pt1 and Pt2 is what is left of large parts that cancel. In our repeats of gradients over 0.3 × 10²¹ V/m² that passed our other checks, our DFT code's and VASP's sizes differed by over a quarter at 3 of 36 sites of Pd and 12 of 55 of Pt.", "At La, Sc, Ge1, Ge2 and Ge3, a coarser mesh of k-points may change the gradient by up to a quarter, or by 0.04 × 10²¹ V/m² where it is small."]}, "run_times": {"this_property": ["Our DFT code, r²SCAN single point with electric field gradients, 2 runs (10 atoms, 800 eV cutoff): 53 s (968 k-points) and 84 s (1,960 k-points) on 16 vCPUs (AMD EPYC).", "Our DFT code, r²SCAN single point (10 atoms, 432 k-points): 49 s on 4 vCPUs (Intel Xeon).", "Together these used 40 vCPU-minutes."]}}